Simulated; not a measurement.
{"material": "amorphous Ge₄₂Se₂₉Te₂₉", "nominal_atomic_percent": {"Ge": 42.0, "Se": 29.0, "Te": 29.0}, "how_its_cells_were_made": "A learned potential (a NEP) cooled 6 melts of about 100 atoms (starting temperature 1200 K) at 0.7 K/ps, under 0.3 GPa, and another, PET-MAD, annealed them. VASP, in r²SCAN+rVV10 without spin, then relaxed each glass's atoms and volume at 0 K. The melts were cooled under a load, which was chosen to bring six trial glasses near their measured densities. So fast a quench leaves more disorder than a real glass has, and the composition may really crystallise or unmix.", "cell": "Number 5 of 6. One cell's values scatter about the glass's.", "atoms_in_the_cell": {"Ge": 42, "Se": 29, "Te": 29}, "structure": {"method": "A learned potential's quench, last relaxed in r²SCAN+rVV10 by our DFT code.", "cubic_cell_side_angstrom": 14.45, "positions_angstrom": {"Ge": [[10.03, 14.03, 1.91], [5.58, 10.86, 5.45], [5.26, 3.95, 12.52], [11.46, 12.01, 2.41], [1.78, 11.26, 9.02], [2.23, 4.45, 6.57], [9.19, 6.42, 0.61], [13.42, 4.6, 0.71], [6.58, 12.05, 13.69], [1.06, 7.56, 12.75], [11.28, 8.58, 6.91], [1.47, 8.44, 0.62], [4.92, 6.59, 10.85], [3.94, 6.74, 4.79], [13.2, 4.89, 7.96], [13.86, 1.95, 5.8], [9.11, 1.08, 5.14], [0.5, 8.49, 7.76], [6.15, 3.08, 6.52], [6.33, 13.34, 7.93], [6.45, 5.2, 2.7], [6.35, 11.04, 10.74], [13.66, 1.04, 12.68], [13.24, 1.14, 3.55], [6.4, 1.63, 1.12], [7.9, 9.2, 10.23], [9.0, 6.2, 4.31], [3.19, 10.23, 2.86], [8.91, 12.91, 8.29], [7.39, 1.96, 9.77], [0.4, 12.88, 11.92], [1.21, 1.34, 8.97], [9.97, 11.8, 13.14], [10.14, 6.81, 11.23], [13.33, 11.97, 6.2], [2.05, 10.37, 5.1], [4.74, 0.68, 12.44], [12.62, 10.37, 11.15], [10.36, 2.52, 7.71], [11.81, 8.43, 0.34], [13.92, 4.36, 11.51], [8.6, 11.65, 4.57]], "Se": [[4.52, 4.98, 7.02], [3.97, 2.58, 13.94], [9.99, 5.16, 13.06], [7.67, 4.12, 4.51], [7.65, 10.19, 6.35], [1.95, 13.52, 10.21], [12.88, 7.24, 8.47], [0.55, 10.55, 12.13], [9.46, 0.73, 9.43], [1.03, 4.51, 8.67], [5.26, 13.21, 5.78], [7.47, 12.98, 11.63], [13.84, 7.81, 1.64], [0.72, 14.1, 13.94], [11.67, 3.86, 9.44], [8.35, 11.29, 0.6], [0.85, 2.23, 11.3], [13.75, 10.56, 8.79], [4.29, 4.3, 10.39], [4.95, 11.64, 8.95], [5.1, 10.45, 12.69], [10.87, 1.55, 3.19], [7.6, 4.39, 0.85], [5.9, 6.17, 13.01], [3.25, 7.87, 2.4], [5.42, 11.0, 3.06], [9.97, 13.31, 6.03], [12.72, 13.73, 11.24], [1.52, 6.25, 5.27]], "Te": [[9.54, 6.57, 6.78], [1.57, 12.61, 6.46], [1.24, 5.01, 13.6], [12.34, 11.16, 0.11], [2.02, 2.06, 5.59], [5.15, 1.1, 8.81], [4.96, 13.76, 0.35], [13.21, 0.55, 7.9], [7.69, 14.37, 3.02], [3.87, 9.14, 6.55], [8.62, 8.61, 12.61], [14.09, 9.38, 5.19], [10.18, 0.04, 13.89], [3.94, 4.49, 2.66], [12.54, 7.8, 12.16], [7.25, 2.17, 12.38], [10.94, 5.77, 2.65], [0.27, 2.4, 1.84], [10.61, 10.0, 3.77], [10.15, 9.89, 9.02], [6.51, 7.43, 8.92], [4.75, 1.94, 3.27], [2.92, 8.19, 10.85], [2.02, 11.05, 0.76], [8.03, 4.06, 8.39], [12.02, 3.1, 13.16], [13.72, 12.99, 3.45], [7.06, 7.67, 3.27], [12.69, 4.27, 5.52]]}}, "density": {"method": "The volume that VASP's r²SCAN+rVV10 gave after the learned potential's quench.", "known_error": "It was about 4% under the measured density in 32 chalcogenide glasses and films.", "g_per_cm3": 4.98}, "thermal_conductivity": {"method": "Calculated by the harmonic theory of Allen and Feldman, in r²SCAN+rVV10 without spin, by our plane-wave PAW DFT code. That relaxed the cell's atoms again at its volume, to 0.003 eV/Å, and found its force constants by perturbation theory, at 300 eV and Γ. They were interpolated to 4×4×4 wavevectors, with the long-ranged forces of the Born charges. A mode's diffusivity sums its couplings to the others by the heat flux, and we gave that sum's delta function a Gaussian's standard deviation of 0.36 meV, which is four spacings of the lower half of the modes. The modes have Bose–Einstein statistics, and the structure is frozen at every temperature. Anharmonicity, the long free paths of sound waves, any electrons' heat and a film's interfaces are left out.", "known_error": "It usually reads low, and it failed its check on changes. For about 35 chalcogenide glasses and films at room temperature, it gave a median of about 0.75 of the measured value, and 0.6 to 1.15 for eight in ten. Most bulk selenides read about 0.7, as did Ge₂Sb₂Te₅, the best-measured film, while one laboratory's films and two Te-rich glasses mostly read high. It followed the changes among bulk Ge–Ga–Se glasses, but among like tellurides it did worse than assuming none. Other temperatures are unchecked, and many such glasses soften or crystallise below 600 K.", "at_300_k_w_per_m_k": 0.157, "along_x_y_and_z_at_300_k_w_per_m_k": [0.141, 0.171, 0.159], "by_temperature_w_per_m_k": {"100 K": 0.144, "150 K": 0.152, "200 K": 0.155, "250 K": 0.156, "300 K": 0.157, "400 K": 0.158, "500 K": 0.158, "600 K": 0.159}}, "dielectric_response": {"method": "Perturbation theory in r²SCAN+rVV10 by our DFT code, on one shifted k-point, with the ions' part from the harmonic modes at Γ. One soft mode can dominate that part in a cell.", "known_error": "These weren't checked against measurements, and defect levels in a quenched cell's gap can inflate them. In 99 chalcogenide cells the electronic constant was a median 6% above that of a method in VASP, and the static one 9%. In this cell, the program warned that the k-points may be too few for this response.", "electronic_dielectric_constant": 12.0, "static_dielectric_constant": 21.4, "mean_born_charges_e": {"Ge": 2.25, "Se": -1.98, "Te": -1.28}}, "run_times": ["r²SCAN+rVV10 relaxation, perturbation theory with a field and Allen–Feldman sums in our DFT code (100 atoms): 1,258 s on 16 vCPUs (AMD EPYC)."]}